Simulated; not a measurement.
{"formula": "Sr2Si", "space_group": "Pnma", "property": "point defect", "of": {"defect": "Si vacancy"}, "method": {"name": "r²SCAN supercell at one k-point, searched from several starting structures in PBEsol, corrected for its size, and set against HSE06's band edges", "program": "VASP 6.6.1, with our DFT code for the band edges and the permittivity, and pydefect 0.10.1 for the correction", "known_error": "Seven anion vacancies' levels were 0.6 eV from measured ones on average; formation energies were 0.5 eV off for Schottky and Frenkel pairs, nearly all in halides, and a like calculation of neutral oxygen vacancies was 0.8 eV off."}, "notes": ["Charges from +4 to 0 were calculated, in a supercell of 48 atoms whose images lie 12.6 Å apart. There, at one mean-value k-point, away from Γ, VASP relaxed eleven defect structures with PBEsol, and then, with r²SCAN, the best at each charge that the defect held. A relaxation stops, often at its first step in the second functional, once it is predicted to gain under 4 meV more in the first or 8 meV in the second, and that gain is counted. One that runs out of steps may have up to 50 meV left. The size correction (after Kumagai and Oba) uses a static permittivity of 22 to 26 by axis.", "Aligned by the mean electrostatic potential, HSE06's valence-band top lies 0.21 eV below r²SCAN's, and its conduction-band bottom 0.01 eV below r²SCAN's, whose gap is 0.62 eV with the supercell's settings. Unless it is said below, a deep level stays put while those edges move, so its depth changes by that edge's shift."], "caution": "Some of these results are doubtful; see the notes after them.", "values": {"host_band_gap_eV": 0.82, "stable_charges": [2, 1, 0], "further_charges_may_be_stable": true, "transition_levels": [{"charges": "+2/+1", "above_valence_band_eV": 0.61, "below_conduction_band_eV": 0.21}, {"charges": "+1/0", "above_valence_band_eV": null, "below_conduction_band_eV": null}], "formation_energy_with_fermi_level_at_valence_band_top_eV": {"+4": 0.27, "+3": -0.28, "+2": -0.53, "+1": 0.08, "0": null}, "formation_energy_with_fermi_level_in_mid_gap_eV": 0.29, "growth_for_these_energies": {"favours_the_defect": "most", "chemical_potentials_from_elements_at_0_K_eV": {"Si": -1.39}, "in_equilibrium_with": ["elemental Sr"]}, "opposite_growth": {"chemical_potentials_from_elements_at_0_K_eV": {"Si": -0.8}, "in_equilibrium_with": ["solid SrSi from the Materials Project"], "adds_to_formation_energy_eV": 0.59}, "unpaired_electrons": {"+2": 0, "+1": 1}, "capture_of_a_carrier": {"charge_before": 1, "captures": "hole", "zero_phonon_line_eV": 0.61, "relaxation_energy_eV": 0.15, "mean_phonon_energy_meV": 19, "huang_rhys_factor": 8.0, "classical_barrier_to_nonradiative_capture_eV": 0.35, "emission_peak_if_radiative_eV": 0.46, "emission_width_at_300_K_eV": 0.21}}, "structure": {"cell": {"a": 8.132, "b": 5.142, "c": 9.58}, "sites": [["Sr", "4c", 0.0187, 0.25, 0.1739], ["Sr", "4c", 0.1506, 0.25, 0.5785], ["Si", "4c", 0.2532, 0.25, 0.8985]], "relaxed_in": "r²SCAN", "starting_structure": "a measured one from the Crystallography Open Database"}, "ground_state": {"method": "r²SCAN", "program": "our DFT code", "energy_above_hull_meV_per_atom": 0, "magnetic_order": "none"}, "notes_on_the_results": {"notes": ["The level (+1/0) isn't given: a further electron may well be held like the one before it, but this method can't show how deeply. It isn't known whether the defect can turn negative.", "At a charge of +2, its 9 nearest Sr (at first 3.18 to 3.83 Å away) move by up to 0.3 Å outwards and 0.1 Å inwards. At a charge of +1, with one unpaired electron and 67% of the atoms' spin on five Sr, its 9 nearest Sr (at first 3.18 to 3.83 Å away) move by up to 0.2 Å outwards and 0.1 Å inwards.", "At a charge of +1 the defect can capture a hole from the valence-band top, which frees 0.61 eV. The atoms then move, by 2.2 amu^½ Å in mass-weighted distance, and give 0.15 eV to phonons, so the emission peaks at 0.46 eV. Of that relaxation, 0.05 eV is the correction for the cell's size, mostly for the ions' polarisation beyond it. The motion and its forces are only those within the cell. By the forces that set off that motion, the phonons' mean energy is 19 meV, and so the Huang–Rhys factor is 8.0. That makes the band 0.12 eV wide at half its height in the cold, and 0.21 eV at 300 K. The two states' parabolas cross 0.35 eV up, which is the classical barrier to capture without light. Any error in HSE06's gap passes into these energies. Stiff modes rule the phonons' mean energy, so the Huang–Rhys factor is a lower bound. In our tests in GaN, this method's emission peaks were 0.15 to 0.9 eV too low.", "These further numbers aren't settled. By r²SCAN's own states, at +4, +3, +2, +1 and 0, (+1/0) lies 0.01 eV inside the conduction band. A carrier in a wide orbital is counted from its band edge there, and moves with it from r²SCAN to HSE06. The energy of so spread an electron depends on the cell. At its one k-point, the perfect crystal's lowest empty level lies 0.48 eV above the conduction-band bottom.", "These numbers aren't settled, and are only for information. With the Fermi level at the valence-band top, the formation energy came out at 0.89 eV or less at a charge of 0. A bound isn't a run's energy, but that of the next charge with a weakly bound carrier added.", "With the Fermi level less than 0.26 eV above the valence-band top its energy is below zero, so it would form until it had pushed the Fermi level back.", "At a charge of +4 and +3, where it isn't stable, the last carriers may be the band's own, which only so small a cell holds near the defect.", "The remaining notes are on the crystal's structure and ground state.", "At its size, the gap in r²SCAN is typically 20 to 40% too narrow, by our tests, and can be under half the real one."]}, "run_times": {"this_property": ["Our DFT code, r²SCAN single point (12 atoms, 24 k-points): 4 s on 4 vCPUs (Intel Xeon 6975P-C).", "Our DFT code, HSE06 single point with band energies (12 atoms, 54 k-points, bands at 3 k-points): 86 s on 32 vCPUs (AMD EPYC).", "Our DFT code, r²SCAN single point with band energies (12 atoms, 54 k-points, bands at 4 k-points): 6 s on 4 vCPUs (AMD EPYC 9R45).", "Our DFT code, r²SCAN DFPT Γ-point phonons, permittivity and Born charges with their ground state (12 atoms, 108 k-points, further k-points of its own for the field's response): 5.6 min on 4 vCPUs (Intel Xeon 6975P-C).", "pydefect, finite-size charge corrections, 14 runs: 2 to 4 s each on 4 vCPUs, summing to 39 s.", "Its runs, timed or not, include those on the perfect crystal, and any on an element, but not those behind its hull of competing phases."]}}